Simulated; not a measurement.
{"formula": "Ba2AgAu3Bi4", "space_group": "P-4m2", "property": "electric field gradients and quadrupole couplings", "method": {"name": "r²SCAN+rVV10", "program": "dft", "known_error": "These runs use's own PAW data, which differ from the ground state's."}, "notes": ["Spin–orbit coupling is left out, which can move the gradients at and beside Au and Bi. In our tests it moved some heavy elements' by next to nothing, and Bi's in Bi₂Se₃ by over half."], "values": {"sites": {"Ba": {"Vzz_1e21_V_per_m2": 1.82, "asymmetry": 0.13, "isotope": "137Ba", "quadrupole_coupling_size_MHz": 10.4, "highest_NQR_line_MHz": 5.21}, "Ag": {"Vzz_1e21_V_per_m2": -1.98, "asymmetry": 0.0}, "Au1": {"Vzz_1e21_V_per_m2": -4.11, "asymmetry": 0.0, "isotope": "197Au", "quadrupole_coupling_size_MHz": 54.4, "highest_NQR_line_MHz": 27.2}, "Au2": {"Vzz_1e21_V_per_m2": -7.56, "asymmetry": 0.01, "isotope": "197Au", "quadrupole_coupling_size_MHz": 99.9, "highest_NQR_line_MHz": 50.0}, "Bi1": {"Vzz_1e21_V_per_m2": -49.7, "asymmetry": 0.0, "Vzz_axis": "along c", "isotope": "209Bi", "quadrupole_coupling_size_MHz": 507, "highest_NQR_line_MHz": 84.5}, "Bi2": {"Vzz_1e21_V_per_m2": -50.5, "asymmetry": 0.0, "Vzz_axis": "along c", "isotope": "209Bi", "quadrupole_coupling_size_MHz": 516, "highest_NQR_line_MHz": 85.9}, "Bi3": {"Vzz_1e21_V_per_m2": -23.4, "asymmetry": 0.16, "Vzz_axis": "at right angles to c", "isotope": "209Bi", "quadrupole_coupling_size_MHz": 239, "highest_NQR_line_MHz": 39.7}}}, "structure": {"cell": {"a": 4.961, "c": 11.61}, "sites": [["Ba", "2g", 0, 0.5, 0.2406], ["Ag", "1a", 0, 0, 0], ["Au", "1b", 0.5, 0.5, 0], ["Au", "2g", 0, 0.5, 0.633], ["Bi", "1c", 0.5, 0.5, 0.5], ["Bi", "1d", 0, 0, 0.5], ["Bi", "2g", 0, 0.5, 0.8713]], "relaxed_in": "r²SCAN+rVV10", "starting_structure": "a calculated one from the Alexandria database"}, "ground_state": {"method": "r²SCAN+rVV10", "program": "dft", "energy_above_hull_meV_per_atom": 24, "magnetic_order": "none"}, "notes_on_the_results": {"notes": ["The gradients are for atoms at rest. Vzz is the tensor's principal value of largest size. A coupling is the size of eQVzz/h, for the isotope's tabulated quadrupole moment Q (Stone, IAEA, INDC(NDS)-0833, 2021, and for Bi arXiv:2503.19488). A site's number counts its element's sites in the structure's order.", "By Löwdin's projections in the DFT code, Bi1's p orbital along the axis of Vzz holds 1.31 electrons, and the two across it 1.05 each on average; Bi2's p orbital along the axis of Vzz holds 1.31 electrons, and the two across it 1.05 each on average; Bi3's p orbital along the axis of Vzz holds 1.32 electrons, and the two across it 1.23 each on average. These counts move charge from anions to cations, so they compare only between sites with like neighbours, and to about 0.03 electron. In our tests such counts followed large changes of a gradient, but not always those of about 10%.", "The gradient at Au1 and Au2 is less sure than the known error says. Those of linear gold(I) were 11 to 38% too small, and those of square-planar gold(III) up to 1.9 mm/s off, most of all where the measured one is near zero.", "At Ba, Ag, Au1 and Au2, a coarser mesh of k-points may change the gradient by up to a quarter, or by 0.04 × 10²¹ V/m² where it is small."]}, "run_times": {"this_property": ["r²SCAN+rVV10 single point with electric field gradients (10 atoms, 1,440 k-points): 2.9 min on 4 vCPUs (Intel Xeon).", "r²SCAN+rVV10 single point with electric field gradients on a coarser k-mesh as a check (10 atoms, 648 k-points): 2.0 min on 4 vCPUs (Intel Xeon).", "r²SCAN+rVV10 single point (10 atoms, 294 k-points): 60 s on 4 vCPUs (AMD EPYC).", "Together these used 23 vCPU-minutes."]}}